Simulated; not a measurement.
{"formula": "NiIr2Zn8", "space_group": "Immm", "property": "Mössbauer parameters", "of": {"nucleus": "193Ir"}, "method": {"name": "r²SCAN", "program": "dft", "known_error": "These runs use's own PAW data, which differ from the ground state's."}, "notes": ["Spin–orbit coupling is left out, which can move the gradients at and beside Ir. In our tests it moved some heavy elements' by next to nothing, and Bi's in Bi₂Se₃ by over half.", "Where the asymmetry is near 1, the signs and Vzz's axis say little."], "values": {"sites": {"Ir": {"isomer_shift_mm_per_s": 0.03, "quadrupole_splitting_mm_per_s": 3.1, "Vzz_1e21_V_per_m2": 17.4, "asymmetry": 1.0}}}, "structure": {"cell": {"a": 4.122, "b": 6.899, "c": 10.706}, "sites": [["Ni", "2a", 0, 0, 0], ["Ir", "4i", 0, 0, 0.2842], ["Zn", "4h", 0, 0.1817, 0.5], ["Zn", "4j", 0.5, 0, 0.1347], ["Zn", "8l", 0, 0.2973, 0.144]], "relaxed_in": "r²SCAN", "starting_structure": "a calculated one from the Alexandria database"}, "ground_state": {"method": "r²SCAN", "program": "dft", "energy_above_hull_meV_per_atom": 66, "magnetic_order": "none"}, "notes_on_the_results": {"notes": ["The parameters are for atoms at rest. Velocities are for the γ ray of 73 keV. The splitting has the sign of eQVzz, for the ground level's tabulated quadrupole moment Q of +751 mb (Stone, IAEA, INDC(NDS)-0833, 2021).", "At Ir the asymmetry is so near 1 that the quadrupole splitting and Vzz have no sign.", "By Löwdin's projections in the DFT code, Ir's d orbitals hold 8.69 electrons, and dxy + dx²−y² − (dxz + dyz)/2 − dz² is −0.07, with z along the axis of Vzz. These counts move charge from anions to cations, so they compare only between sites with like neighbours, and to about 0.03 electron. A positive imbalance makes Vzz more positive, but uneven p orbitals, which aren't counted, often outweigh it.", "The isomer shift is against Ir metal, from the density at the nucleus by a straight line that is fitted to the measured shifts of 7 sites. So few sites make the known error itself unsure, and five of them are complex ions, which we calculated in salts of our own choice."]}, "run_times": {"this_property": ["r²SCAN single point with electric field gradients (11 atoms, 1,296 k-points): 78 s on 4 vCPUs (Intel Xeon).", "r²SCAN single point with electric field gradients on a coarser k-mesh as a check (11 atoms, 576 k-points): 21 s on 4 vCPUs (Intel Xeon).", "r²SCAN single point (11 atoms, 576 k-points): 53 s on 4 vCPUs (AMD EPYC).", "Together these used 10 vCPU-minutes."]}}